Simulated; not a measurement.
{"material": "amorphous Ti₀.₈Zr₀.₂O₂ on SiGe₃", "family": "amorphous insulators on silicon, germanium and other cubic channels", "design": {"channel": "SiGe3", "host": "Ti", "guest": "Zr", "share": 0.2, "nitrogen": 0}, "what": "one cell of amorphous Ti₀.₈Zr₀.₂O₂", "formula": "Ti28Zr7O70", "method": "Quenched from the melt with the learned potential PET-MAD, which also gave the vibrations, and relaxed with its cell in r²SCAN (our DFT code). The gap with vibrations is from one snapshot, so its difference from the gap at rest is noisy. A gap is at Γ. It passes over one filled level for every 20 anions, and up to as many empty ones that are spread over fewer than ten atoms. The number of empty levels that are passed over is 0 in r²SCAN, 0 in HSE06, and in dielectric-dependent PBE0 0 at rest and 2 in the snapshot. So those four gaps may not all end on the same level. With no empty level passed over in each, and the same filled ones, the gaps would be 3.43, 4.62, 5.10 and 4.77 eV. Our DFT code is version 0.2.0, and VASP is version 6.6.1, in our patched build r10. PET-MAD gives forces in two ways, as the gradient of its energy and by a quicker direct prediction, which needn't agree with it. This cell was quenched with the gradient, and the glasses in the method's own check against measurements with the direct forces. The optical permittivity is from r²SCAN in VASP.", "check_against_measurements": {"summary": "This method failed its check, against internal photoemission from one group on 12 channels and photoemission from seven groups on silicon. Between channels, a change in the insulator's conduction edge over the channel's valence edge was 0.68 eV off (root mean square), where 0.5 was allowed and predicting no change gives 0.70. A change of insulator was 0.69 eV off for electrons, against 0.64, and 0.87 for holes, against 0.92. Without silica, both were about twice as far off as predicting no change. Against internal photoemission, the conduction edges of insulators other than silica lay 0.5 eV too low on silicon, on average, and 0.5 eV too high on germanium. Barriers for holes were 0.7 eV too high on average, and Al₂O₃'s and HfO₂'s on silicon 0.9 to 2.3 eV too high. Nine of the alloy channels weren't compared, SiGe among them. The channel's gap, which the barrier for electrons subtracts, is unchecked, as are the density, the permittivity and the bonds.", "properties": {}}, "caveats": ["By our own rule, a cell is partly crystallised if its cations' strongest Bragg peak is over half a perfect crystal's. Glassy ones have 0.15 to 0.4 of it, and some lie between.", "The hybrid's gaps of these glasses can miss those of real films by about 2 eV either way. Silica's is 9.9 eV against a measured 8.9 (Afanas'ev and Stesmans, 2000)."], "quench_ps": 14.7, "partly_crystallised": false, "density_g_cm3": 3.61, "optical_permittivity_zz": 4.543, "gap_ev": {"r2scan": 3.433, "hse06": 4.622, "dielectric_dependent_pbe0": 5.104, "dielectric_dependent_pbe0_with_vibrations": 4.892}, "cations": {"Ti": {"anions_around": 5.179, "median_bond_angstrom": 1.907}, "Zr": {"anions_around": 6.857, "median_bond_angstrom": 2.161}}, "largest_force_left_ev_angstrom": 0.025, "structure_from_learned_potential": {"lattice_angstrom": [[11.279, 0.0, 0.0], [0.0, 11.279, 0.0], [0.0, 0.0, 11.279]], "sites_fractional": [["Ti", 0.3422, 0.6375, 0.7603], ["O", 0.9894, 0.5924, 0.0842], ["Ti", 0.9691, 0.4193, 0.5659], ["Zr", 0.2419, 0.5656, 0.4425], ["Ti", 0.7708, 0.2723, 0.3692], ["O", 0.9875, 0.8301, 0.9669], ["O", 0.8424, 0.0193, 0.088], ["Ti", 0.4208, 0.7492, 0.3579], ["Zr", 0.0919, 0.825, 0.3533], ["O", 0.253, 0.5457, 0.6304], ["Ti", 0.9645, 0.8934, 0.814], ["O", 0.512, 0.2579, 0.7573], ["O", 0.6734, 0.949, 0.2255], ["O", 0.9303, 0.9596, 0.3329], ["O", 0.8066, 0.6285, 0.2887], ["O", 0.4511, 0.2067, 0.5533], ["O", 0.038, 0.4031, 0.7116], ["Ti", 0.6086, 0.265, 0.6149], ["O", 0.8688, 0.321, 0.4782], ["O", 0.8467, 0.7831, 0.4787], ["O", 0.4992, 0.3397, 0.216], ["Ti", 0.2615, 0.8925, 0.7773], ["O", 0.6757, 0.3993, 0.6599], ["Ti", 0.6215, 0.5908, 0.9433], ["Ti", 0.568, 0.2666, 0.9054], ["O", 0.1584, 0.3286, 0.1002], ["Zr", 0.8574, 0.9806, 0.5077], ["O", 0.4408, 0.207, 0.9881], ["O", 0.18, 0.5198, 0.2747], ["O", 0.3794, 0.0594, 0.8003], ["O", 0.4937, 0.125, 0.3413], ["O", 0.4394, 0.6945, 0.1656], ["O", 0.9881, 0.1029, 0.5427], ["O", 0.4164, 0.6151, 0.4355], ["Ti", 0.061, 0.7573, 0.0839], ["O", 0.5661, 0.4189, 0.9701], ["O", 0.9914, 0.7634, 0.2249], ["Ti", 0.64, 0.3763, 0.1302], ["Ti", 0.6283, 0.5579, 0.6438], ["O", 0.3095, 0.2259, 0.289], ["O", 0.3281, 0.4658, 0.0946], ["O", 0.951, 0.2315, 0.0202], ["Ti", 0.823, 0.0347, 0.2444], ["Ti", 0.8535, 0.5338, 0.1761], ["O", 0.0426, 0.8855, 0.5251], ["Ti", 0.4595, 0.2762, 0.3815], ["O", 0.9658, 0.7518, 0.7272], ["O", 0.4202, 0.9122, 0.2504], ["Ti", 0.13, 0.0329, 0.5301], ["O", 0.4768, 0.5705, 0.678], ["O", 0.1012, 0.9546, 0.7786], ["O", 0.213, 0.7381, 0.7744], ["O", 0.1065, 0.4182, 0.4768], ["Zr", 0.5676, 0.8313, 0.1298], ["Ti", 0.7413, 0.0483, 0.7562], ["O", 0.4087, 0.8015, 0.7285], ["O", 0.6673, 0.9448, 0.5214], ["O", 0.2613, 0.5138, 0.8514], ["O", 0.6832, 0.5956, 0.8045], ["O", 0.7443, 0.0992, 0.3869], ["Ti", 0.8255, 0.1427, 0.9893], ["O", 0.454, 0.8671, 0.4775], ["O", 0.5109, 0.9544, 0.0178], ["O", 0.9024, 0.5615, 0.5718], ["Ti", 0.2745, 0.9883, 0.2294], ["Ti", 0.9639, 0.7155, 0.574], ["O", 0.2851, 0.9057, 0.9375], ["O", 0.7482, 0.396, 0.2538], ["O", 0.2657, 0.2821, 0.7338], ["O", 0.1901, 0.9895, 0.3757], ["O", 0.3331, 0.3883, 0.4281], ["Ti", 0.1978, 0.4291, 0.733], ["O", 0.2917, 0.0908, 0.1002], ["Ti", 0.3843, 0.0313, 0.9629], ["Ti", 0.7151, 0.682, 0.4198], ["O", 0.8704, 0.0361, 0.8695], ["Ti", 0.0091, 0.2681, 0.1736], ["O", 0.2564, 0.741, 0.3506], ["Ti", 0.1948, 0.2878, 0.4063], ["O", 0.2603, 0.0044, 0.6322], ["O", 0.7036, 0.1761, 0.8663], ["O", 0.0888, 0.6724, 0.4719], ["Ti", 0.3404, 0.1588, 0.6679], ["O", 0.618, 0.3022, 0.44], ["O", 0.8655, 0.1995, 0.2401], ["Zr", 0.3379, 0.2816, 0.1242], ["O", 0.8509, 0.9432, 0.6823], ["O", 0.979, 0.4203, 0.2074], ["O", 0.5979, 0.7637, 0.3292], ["O", 0.198, 0.654, 0.0641], ["O", 0.0877, 0.2185, 0.3053], ["O", 0.6178, 0.953, 0.7667], ["O", 0.6541, 0.7304, 0.0202], ["Ti", 0.3552, 0.6154, 0.0511], ["O", 0.1741, 0.8808, 0.1736], ["O", 0.7314, 0.516, 0.0675], ["Ti", 0.1331, 0.4974, 0.1316], ["O", 0.2154, 0.1871, 0.5262], ["O", 0.6638, 0.5468, 0.4727], ["O", 0.4498, 0.635, 0.9178], ["Zr", 0.5536, 0.8499, 0.6357], ["O", 0.7214, 0.1513, 0.6289], ["O", 0.6856, 0.2412, 0.0679], ["Zr", 0.5735, 0.9769, 0.3748], ["O", 0.6596, 0.72, 0.5983]]}, "structure_after_r2scan": {"lattice_angstrom": [[11.032, 0.112, -0.199], [0.112, 11.307, 0.059], [-0.199, 0.059, 11.431]], "sites_fractional": [["Ti", 0.34, 0.6558, 0.7627], ["O", 0.9847, 0.5933, 0.0929], ["Ti", 0.9636, 0.4316, 0.561], ["Zr", 0.2438, 0.567, 0.4415], ["Ti", 0.7687, 0.2716, 0.3689], ["O", 0.981, 0.8219, 0.9652], ["O", 0.8317, 0.0109, 0.0921], ["Ti", 0.4238, 0.736, 0.3471], ["Zr", 0.0864, 0.8301, 0.3541], ["O", 0.2611, 0.5614, 0.6317], ["Ti", 0.9669, 0.884, 0.8129], ["O", 0.5036, 0.2472, 0.7524], ["O", 0.6735, 0.9434, 0.2368], ["O", 0.9377, 0.9706, 0.3361], ["O", 0.8197, 0.616, 0.3014], ["O", 0.4506, 0.2055, 0.5525], ["O", 0.033, 0.4253, 0.707], ["Ti", 0.6076, 0.2625, 0.6145], ["O", 0.8673, 0.3243, 0.4798], ["O", 0.8549, 0.7967, 0.4649], ["O", 0.503, 0.3315, 0.2102], ["Ti", 0.2668, 0.9117, 0.7892], ["O", 0.6631, 0.3996, 0.6643], ["Ti", 0.6248, 0.59, 0.942], ["Ti", 0.5653, 0.2647, 0.9018], ["O", 0.154, 0.3296, 0.0962], ["Zr", 0.8562, 0.986, 0.5095], ["O", 0.4389, 0.2111, 0.9845], ["O", 0.1814, 0.5067, 0.2783], ["O", 0.372, 0.0621, 0.8134], ["O", 0.4742, 0.1163, 0.3481], ["O", 0.441, 0.6902, 0.1559], ["O", 0.9871, 0.1076, 0.5423], ["O", 0.4217, 0.6014, 0.4224], ["Ti", 0.0547, 0.7579, 0.0899], ["O", 0.5642, 0.4177, 0.962], ["O", 0.981, 0.7703, 0.2255], ["Ti", 0.6376, 0.3718, 0.1247], ["Ti", 0.6412, 0.5662, 0.6432], ["O", 0.3053, 0.2509, 0.2861], ["O", 0.3263, 0.4681, 0.09], ["O", 0.9512, 0.2129, 0.0198], ["Ti", 0.8195, 0.0367, 0.2468], ["Ti", 0.8534, 0.5301, 0.1804], ["O", 0.05, 0.8915, 0.5276], ["Ti", 0.452, 0.2713, 0.3877], ["O", 0.9797, 0.7463, 0.7244], ["O", 0.4233, 0.902, 0.2471], ["Ti", 0.1336, 0.0411, 0.5245], ["O", 0.4959, 0.6317, 0.6669], ["O", 0.1017, 0.9569, 0.7888], ["O", 0.2213, 0.7455, 0.811], ["O", 0.1028, 0.4271, 0.4788], ["Zr", 0.5756, 0.8261, 0.1326], ["Ti", 0.7338, 0.034, 0.7539], ["O", 0.3901, 0.8198, 0.7148], ["O", 0.6601, 0.9395, 0.5266], ["O", 0.2621, 0.5158, 0.8488], ["O", 0.6947, 0.5884, 0.8105], ["O", 0.7404, 0.0979, 0.3884], ["Ti", 0.8206, 0.1279, 0.9866], ["O", 0.455, 0.8476, 0.4706], ["O", 0.5274, 0.9607, 0.0262], ["O", 0.8929, 0.5752, 0.5521], ["Ti", 0.275, 0.9826, 0.2307], ["Ti", 0.9668, 0.7252, 0.5701], ["O", 0.2955, 0.9092, 0.951], ["O", 0.743, 0.3931, 0.2544], ["O", 0.2607, 0.2899, 0.7265], ["O", 0.1983, 0.9859, 0.3757], ["O", 0.3332, 0.3879, 0.4412], ["Ti", 0.1988, 0.4426, 0.7275], ["O", 0.3004, 0.0933, 0.111], ["Ti", 0.3912, 0.0342, 0.9753], ["Ti", 0.7278, 0.6734, 0.4239], ["O", 0.8626, 0.0176, 0.8717], ["Ti", 0.0076, 0.2605, 0.1683], ["O", 0.2545, 0.7346, 0.3445], ["Ti", 0.1879, 0.2984, 0.4017], ["O", 0.2566, 0.0203, 0.6401], ["O", 0.6945, 0.1611, 0.8633], ["O", 0.0899, 0.6782, 0.4714], ["Ti", 0.3444, 0.1673, 0.6744], ["O", 0.6159, 0.2987, 0.4411], ["O", 0.8611, 0.1989, 0.2413], ["Zr", 0.3388, 0.284, 0.1213], ["O", 0.8537, 0.9388, 0.6798], ["O", 0.9759, 0.4126, 0.2036], ["O", 0.6058, 0.7509, 0.3273], ["O", 0.1926, 0.6529, 0.0701], ["O", 0.0896, 0.2112, 0.2996], ["O", 0.613, 0.9339, 0.7586], ["O", 0.6585, 0.7283, 0.0209], ["Ti", 0.3511, 0.616, 0.0416], ["O", 0.1676, 0.8821, 0.1732], ["O", 0.727, 0.5135, 0.0715], ["Ti", 0.1321, 0.4952, 0.1335], ["O", 0.2158, 0.1936, 0.5156], ["O", 0.6579, 0.546, 0.4777], ["O", 0.4505, 0.6382, 0.9115], ["Zr", 0.553, 0.825, 0.6302], ["O", 0.7219, 0.1451, 0.6305], ["O", 0.6876, 0.239, 0.0592], ["Zr", 0.5672, 0.9699, 0.3775], ["O", 0.6972, 0.7172, 0.6002]]}, "run_times": ["r²SCAN and HSE06 on the channel's crystal in our DFT code (8 atoms): 227 s on 16 vCPUs (AMD EPYC).", "melt and quench of the insulator on the channel with PET-MAD, 10 runs (224 atoms): 1,045 to 4,092 s each on 16 vCPUs (AMD EPYC).", "r²SCAN relaxation of the stack in our DFT code, 10 runs (224 atoms): 155 to 643 s each on 16 vCPUs (AMD EPYC, Intel Xeon).", "melt, quench and vibrations of the glass with PET-MAD, on its energy's gradient, 6 runs (105 atoms): 2,030 to 4,147 s each on 4 vCPUs (AMD EPYC, Intel Xeon).", "r²SCAN relaxation of the glass in our DFT code, 6 runs (105 atoms): 152 to 513 s each on 16 vCPUs (AMD EPYC, Intel Xeon).", "levels of the glass in our DFT code, once with HSE06 and twice with dielectric-dependent PBE0, 6 runs (105 atoms): 256 to 334 s each on 16 vCPUs (AMD EPYC)."]}